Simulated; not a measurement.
{"formula": "MnAmI6", "space_group": "C2/m", "property": "magnetic ground state among collinear orders", "method": {"name": "r²SCAN+U+rVV10 (U = 1.7 eV on Mn)", "program": "dft", "known_error": "On oxides and halides with a U in our tests, it told rightly whether a magnet has a net moment or is an antiferromagnet in 158 of 184, missed measured ordered moments by 0.3 μB on average, and gave an order to 10 of 11 that really have none."}, "notes": ["The moments are spins alone, and a site's is that within a sphere whose radius is about 0.4 of its atom's shortest bond.", "A label such as I2 counts that element's sites, in the structure's order.", "The values with spin–orbit coupling rest on a further run, with no atom moved and the spins started along c. All the others leave it out.", "Nearly all the compounds of Am from which the hull is built are copies of like elements' compounds, so a missing competing phase is likelier than usual.", "A partly filled 5f shell has several states in r²SCAN, and a calculation can end in one that is up to 0.1 eV per atom above the lowest, with another gap and another ranking of the magnetic orders. An order of the 5f electrons can distort a crystal far more here than it really does: in our tests it strained a cubic one by 3.5%. In our tests against measurement, r²SCAN bound trivalent americium too weakly, by about 0.8 eV for each Am atom, and tetravalent by 0.4. So it can make americium divalent where it really isn't.", "The moments on americium are the spins alone, without the orbital moment. In trivalent americium, the usual kind, the orbital moment cancels the spin, so americium may really have no moment.", "r²SCAN puts the filled 5f levels of americium too high and the empty ones too low, which can close a gap."], "caution": "Some of these results are doubtful; see the notes after them.", "values": {"magnetic_order": "antiferromagnetic", "kind_of_order_is_decided_in_this_method": null, "net_moment_μB_per_formula_unit": 0.0, "site_moments_μB": {"Mn": [4.54, -4.54], "Am": [5.9, -5.9], "I2": [0.08, -0.08], "I1": [0.08, -0.08]}, "with_spin_orbit": {"sizes_of_spin_moments_μB": {"Mn": 4.55, "Am": 5.69}}, "without_it_on_the_same_k_points": {"sizes_of_spin_moments_μB": {"Mn": 4.54, "Am": 5.9}}, "list_of_orders": [{"order": "the ground state's order (spins opposed in none of the Am–Mn pairs at 3.67 Å, 2/3 of the Mn–Mn pairs at 7.09 Å and 2/3 of the Am–Am pairs at 7.09 Å)", "energy_meV_per_magnetic_atom": -3.2}, {"order": "parallel spins", "energy_meV_per_magnetic_atom": 0}, {"order": "spins opposed in half of the Am–Mn pairs at 3.67 Å, 2/3 of the Mn–Mn pairs at 7.09 Å and 2/3 of the Am–Am pairs at 7.09 Å", "energy_meV_per_magnetic_atom": 12.0}, {"order": "spins opposed in all of the Am–Mn pairs at 3.67 Å, 2/3 of the Mn–Mn pairs at 7.09 Å and 2/3 of the Am–Am pairs at 7.09 Å", "energy_meV_per_magnetic_atom": 31}, {"order": "Am opposed to Mn (spins opposed in all of the Am–Mn pairs at 3.67 Å, none of the Mn–Mn pairs at 7.09 Å and none of the Am–Am pairs at 7.09 Å)", "energy_meV_per_magnetic_atom": 43}]}, "structure": {"cell": {"a": 7.086, "b": 12.281, "c": 7.342, "beta": 89.65}, "sites": [["Mn", "2a", 0, 0, 0], ["Am", "2c", 0, 0, 0.5], ["I", "4i", 0.3279, 0, 0.7648], ["I", "8j", 0.1639, 0.1642, 0.2342]], "relaxed_in": "r²SCAN+U+rVV10 (U = 1.7 eV on Mn)", "starting_structure": "a guess, made by putting other elements into another crystal's structure, with its cell estimated from like compounds, by learned potentials and a fit to DFT's volumes"}, "ground_state": {"method": "r²SCAN+U+rVV10", "program": "dft", "energy_above_hull_meV_per_atom": 93}, "notes_on_the_results": {"notes": ["By their coarse meshes of k-points, the list's energies can be several meV off.", "The crystal's structure is within 0.1 Å of space group P-31m.", "Spins are parallel out to 3.67 Å, and opposed in 2/3 of the Am–Am pairs at 7.09 Å and in 2/3 of the Mn–Mn pairs at 7.09 Å. The spins form alternating (010) layers, 6.1 Å apart.", "This is the lowest state found from 13 collinear starts. The list's distances and energies, per Mn or Am atom, are from rougher runs with fewer k-points, on the structure relaxed from parallel spins. With the two compared states relaxed and with the full k-points, this state lies 4.0 meV per Mn or Am atom below parallel spins. The list leaves out further states, from +13.1 up.", "The starting and relaxed structures are both distorted forms of one more symmetric crystal, but about different axes of it. The given structure, and any values by direction, are those of one domain of that distortion. A mixture of domains, or warmth, could average the distortion out.", "The electrons with a U may settle in several states, and this is the lowest that a search found in this cell.", "The crystal comes out as a metal with its U, which suits insulators: a U favours moments, and an order of charges or orbitals that would open a gap can be missed."]}}